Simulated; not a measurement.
{"formula": "PdIn2", "space_group": "Fddd", "property": "plasma frequency and Fermi velocity", "method": {"name": "r²SCAN", "program": "The DFT code and BoltzTraP2 26.3.1", "known_error": "In our tests on 28 metals, its plasma frequencies missed the measured ones by 13% in the median and were mostly too high, most of all in the magnets Fe and FeSn, at 1.7 and 2.6 times the measured."}, "notes": ["BoltzTraP2 interpolated the bands from 5517 irreducible k-points. The sums over the Fermi surface are at 300 K, without spin–orbit coupling. The plasma frequency is Drude's, unscreened. All electrons are taken to have one mean free path λ, which isn't calculated. Correlations that make electrons heavier are left out.", "The remaining notes are on the crystal's structure and ground state.", "The crystal's relaxation began in space group C2/c with 12 atoms in the primitive cell, and ended within 0.03 Å of the higher symmetry of space group Fddd."], "values": {"plasma_frequency_eV": 5.22, "rms_fermi_velocity_1e5_m_per_s": 8.52, "resistivity_times_mean_free_path_1e-16_ohm_m2": 16.4, "lowest_plasma_frequency_eV": 4.79, "highest_plasma_frequency_eV": 5.49, "resistivity_times_mean_free_path_along_best_axis_1e-16_ohm_m2": 14.3, "resistivity_times_mean_free_path_along_worst_axis_1e-16_ohm_m2": 20.1}, "structure": {"origin_choice": 2, "cell": {"a": 5.436, "b": 10.016, "c": 18.063}, "sites": [["Pd", "16g", 0.125, 0.125, 0.2533], ["In", "16f", 0.125, 0.284, 0.125], ["In", "16g", 0.125, 0.125, 0.5416]], "relaxed_in": "r²SCAN", "starting_structure": "a calculated one from the Alexandria database"}, "ground_state": {"method": "r²SCAN", "program": "dft", "energy_above_hull_meV_per_atom": 42, "magnetic_order": "none"}, "notes_on_the_results": {"notes": ["The plasma frequency is 5.49 eV along a, 5.36 along b and 4.79 along c, with a root mean square of 5.22. On their own k-mesh, these sums have 0.29 states per eV and atom at the Fermi level.", "The resistivity times λ is 14.3 × 10⁻¹⁶ Ω m² along b, 15.8 along a and 20.1 along c, with a harmonic mean of 16.4.", "The remaining notes are on the crystal's structure and ground state.", "Another structure of this formula, one built by analogy with a form of PtIn₂, in space group Fm-3m, lies 33 meV per atom below the crystal."]}, "run_times": {"this_property": ["r²SCAN single point with band energies, 14 runs (12 atoms, 192 k-points): from 18 s (bands at 103 k-points) to 2.2 min (bands at 1,104 k-points) on 16 vCPUs, summing to 13 min.", "BoltzTraP2, band interpolation and Boltzmann transport, 4 runs (12 atoms, 7 bands): from 11 s (296 irreducible k-points) to 31 s (2,073 irreducible k-points) on 4 vCPUs (AMD EPYC), summing to 70 s.", "BoltzTraP2, band interpolation and Boltzmann transport (12 atoms, 7 bands, 5,517 irreducible k-points): 79 s on 32 vCPUs (AMD EPYC).", "Together these used 4.1 vCPU-hours."]}}